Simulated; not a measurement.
{"formula": "La8Co4Ag", "space_group": "C2/m", "property": "Bader charges", "method": {"name": "r²SCAN, with Bader's analysis of the density", "program": "our DFT code", "known_error": "In our tests on over 100 crystals, our DFT code's and VASP's mean charges of an element differed by 0.01 e in the median, and by about 0.3 e at most, in perchlorates, where our DFT code's match a calculation with all the electrons."}, "notes": ["Sites are numbered by element in the order of the structure's list, and are given only where an element's atoms differ by 0.05 e or more.", "A Bader charge is not an oxidation state: in a salt it's usually smaller, and in an alloy it also counts how the atoms share the space.", "Our own script averages the atoms' charges, and gives any maximum of the density on a bond between two like atoms of a non-metal or metalloid to those atoms.", "Electrons between the atoms, as in an electride, count as an atom's unless the density has a maximum there.", "The remaining notes are on the crystal's structure and ground state.", "r²SCAN puts the magnetic metals Cr, Fe and Co too low in energy beside many of their compounds, so one that has been made can seem unstable, most of all where that element is among its competing phases."], "caution": "The crystal's structure or ground state is in some doubt; see the notes after the results.", "values": {"mean_charges_e": {"La": 0.81, "Co": -1.35, "Ag": -1.08}, "charges_of_unlike_sites_e": {"La1": 0.74, "La2": 0.88, "La3": 0.81, "Co1": -1.41, "Co2": -1.29}, "mean_basin_volumes_Å3": {"La": 32.2, "Co": 23.5, "Ag": 31.0}}, "structure": {"cell": {"a": 13.424, "b": 8.268, "c": 8.768, "beta": 128.11}, "sites": [["La", "4i", 0.1696, 0, 0.1757], ["La", "4i", 0.2791, 0, 0.8408], ["La", "8j", 0.056, 0.2946, 0.3272], ["Co", "4g", 0, 0.3333, 0], ["Co", "4i", 0.1898, 0, 0.4606], ["Ag", "2c", 0, 0, 0.5]], "relaxed_in": "r²SCAN", "starting_structure": "a calculated one from the Alexandria database"}, "ground_state": {"method": "r²SCAN", "program": "our DFT code", "energy_above_hull_meV_per_atom": 102, "magnetic_order": "ferromagnetic", "kind_of_order_is_decided_in_this_method": false}, "notes_on_the_results": {"notes": ["The remaining notes are on the crystal's structure and ground state.", "The crystal's relaxation moved far from the starting structure.", "The magnetic order is undecided, since the lowest states are too close to rank with confidence. DFT often gives a metal weak moments that the real one lacks, so this one's may not be real."]}, "run_times": {"this_property": ["Our DFT code, r²SCAN single point with Bader charges, 2 runs (13 atoms, 252 k-points, spin-polarised): 2.5 to 4.5 min each on 16 vCPUs (AMD EPYC)."]}}